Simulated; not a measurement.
{"formula": "ScAu2Al", "space_group": "Fm-3m", "property": "orbital make-up of the electronic states", "method": {"name": "r²SCAN, with Löwdin's projections of the states", "program": "our DFT code", "known_error": "In our tests on 61 crystals, our DFT code and VASP agreed within 0.05 eV on a centre and 1 point on a share nine times in ten, but another choice of orbitals often changes a share by 10 to 60% of itself, and typically moves a centre by 0.1 eV, or by 0.3 for an early metal's d and 0.7 for a metal's p."}, "notes": ["Our DFT code projects the states on free atoms' orbitals, made orthogonal by Löwdin's method, and our own script averages over energy, so counts and shares are approximate.", "A shell's centre is the mean energy of the middle 80% of its filled states, over all its element's atoms, and its marks are the means around their 10% and 90% points. Its count includes its share of the bonds, so a formally empty shell has one too.", "Energies are from the Fermi level, and states are counted down to −12 eV, or −17 for Sc 3d and Al 3p. A shell may have gaps between its marks, so its centre is a mean and needn't be a level. Weight in a distant band can pull a mark far out, and the centre too.", "Densities of states are of both spins, and are converged to about 5%, except beside narrow peaks and in dips. Those at the Fermi level are averaged over about 0.1 eV, so beside a steep edge they take in its tail.", "The rest of the states lies in shells that aren't named, such as most elements' outer s, or in no orbital, as between the atoms. Most metals' empty p shells aren't projected on, so their neighbours' counts and shares take in part of that weight.", "The d shell of Sc is wide enough to take in part of the neighbours' states, so its weight in the filled states and at the Fermi level can be too high.", "These states are calculated without spin–orbit coupling, which would split Au 5d."], "values": {"filled_shells": {"Sc 3d": {"electrons_per_atom": 2.0, "centre_eV": -2.72, "lower_mark_eV": -6.5, "upper_mark_eV": -0.2}, "Au 5d": {"electrons_per_atom": 9.6, "centre_eV": -5.29, "lower_mark_eV": -6.4, "upper_mark_eV": -3.8}, "Al 3p": {"electrons_per_atom": 2.7, "centre_eV": -3.61, "lower_mark_eV": -7.0, "upper_mark_eV": -0.5}}, "states_at_the_fermi_level_per_eV_per_atom": 0.44, "mean_states_per_eV_per_atom_in_ranges_from_the_fermi_level": {"−1.5 to 0 eV": 0.42, "−0.3 to 0 eV": 0.46, "0 to 0.3 eV": 0.36, "0 to 1.5 eV": 0.32}, "shares_at_the_fermi_level_percent": {"Sc 3d": 46, "Al 3p": 26, "Au 5d": 12, "the rest": 16}, "states_at_the_fermi_level_per_eV_per_atom_of_its_element": {"Sc 3d": 0.81, "Au 5d": 0.11, "Al 3p": 0.45}}, "structure": {"cell": {"a": 6.549}, "sites": [["Sc", "4a", 0, 0, 0], ["Au", "8c", 0.25, 0.25, 0.25], ["Al", "4b", 0.5, 0.5, 0.5]], "relaxed_in": "r²SCAN", "starting_structure": "a calculated one from the Materials Project"}, "ground_state": {"method": "r²SCAN", "program": "our DFT code", "energy_above_hull_meV_per_atom": 30, "magnetic_order": "none"}, "notes_on_the_results": {"notes": ["Within 1.5 eV of the Fermi level the density of states, per eV and atom and averaged over about 0.1 eV, is highest (0.59) at the upper end of that range. Within 1.5 eV of the Fermi level it is lowest (0.24) at +0.65 eV."]}, "run_times": {"this_property": ["Our DFT code, r²SCAN single point with density of states (4 atoms, 9×9×9 k-mesh, 17×17×17 k-mesh for the density of states): 14 s on 4 vCPUs (AMD EPYC)."]}}